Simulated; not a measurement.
{"formula": "MnCr4Te8", "space_group": "R-3m", "property": "magnetocrystalline anisotropy and orbital moments", "method": {"name": "r²SCAN with spin–orbit coupling, in the projected form, by second variation, summed by tetrahedra, without the spins' canting", "program": "dft", "known_error": "On 20 ferromagnetic metals in our tests, given their measured structures and orders, it had the measured easy direction for 16 and the anisotropy constant within a factor of two for 10, but another order can reverse its sign. r²SCAN has no unique form for spins that can tilt. On 60 random magnets with small cells, in the DFT code but with smearing, older PAW data and coarser k-meshes, the spin–orbit part in its multicollinear form, which we trust less, differed from the projected form's by a median of 21%, and had the other sign for 6."}, "notes": ["The anisotropy is for 0 K, and includes the dipolar energy. We haven't tested the orbital moments against measurements.", "An element's sites are numbered as they come in the structure.", "The remaining notes are on the crystal's structure and ground state.", "r²SCAN+rVV10 can give a metal moments that are too large, or that the real one lacks, and can choose the wrong order."], "structure": {"cell": {"a": 7.777, "c": 19.468}, "sites": [["Mn", "3a", 0, 0, 0], ["Cr", "3b", 0, 0, 0.5], ["Cr", "9d", 0.5, 0, 0.5], ["Te", "6c", 0, 0, 0.2465], ["Te", "18h", 0.1657, 0.8343, 0.0868]], "relaxed_in": "r²SCAN+rVV10", "starting_structure": "a calculated one from the Alexandria database"}, "values": {"anisotropy_constant_MJ_per_m3": -2.23, "anisotropy_energy_meV_per_magnetic_atom": -0.95, "easy_plane_at_right_angles_to": "c", "direction_is_clear_of_the_k_point_error": true, "field_that_turns_it_out_of_the_plane_T": 10, "spin_magnetisation_T": 0.54, "orbital_moments_μB": {"spins along c": {"Mn": 0.025, "Cr1": 0.016, "Cr2": 0.017, "Te1": 0.023, "Te2": 0.018}, "spins along a": {"Mn": 0.041, "Cr1": 0.014, "Cr2": 0.016, "Te1": 0.033, "Te2": 0.021}}}, "ground_state": {"method": "r²SCAN+rVV10", "program": "dft", "energy_above_hull_meV_per_atom": 24, "magnetic_order": "ferromagnetic"}, "notes_on_the_results": {"notes": ["Spin–orbit coupling is added to the collinear state by second variation. In r²SCAN the spin moments within atomic spheres are Mn 4.22, Cr1 3.40, Cr2 3.08, Te1 −0.24, Te2 −0.17 μB. The magnetic atoms are taken to be those of Mn, Cr1 and Cr2.", "The spins lie in the plane at right angles to c. Along c they cost 0.95 meV per magnetic atom more, so K = −2.23 MJ/m³, to within about 0.09 from the k-points and how they are summed.", "In meV per magnetic atom, the energy along a less that along c is made of −0.91 from spin–orbit coupling in second variation with smearing, −0.02 from removing the smearing and −0.01 from the dipolar fields between the atoms (without a sample's shape). Half the change in each element's spin–orbit energy is Mn −0.04, Cr +0.00, Te −0.75. That splits what two elements cause together equally between them, and would add up to the first part if second order were exact.", "Orbital moments are means over a site's atoms, projected on orthogonalised (Löwdin) atomic orbitals, in second variation, and positive where parallel to the atom's spin.", "As a magnet it has no easy axis, and so no magnetic hardness.", "The dipolar part is summed over the spin density of the run without spin–orbit coupling. It leaves out each atom's field on itself, taking an atom to be all the points that lie nearest to it.", "In its projected form, r²SCAN sees the spin density only along the direction that is being tested, so a tilt of the spins away from that direction has no exchange field. Symmetry lets the spins cant when they lie along some of these directions. The projected form leaves out the energy of that canting, which can exceed the whole anisotropy, and reverse its sign.", "The finest k-mesh has 3,375 points. The directions' energies are summed on it by tetrahedra, which have no smearing but converge more slowly with the k-mesh. The density, the spin and orbital moments and the elements' shares have a Gaussian smearing of 0.1 eV. The PAW data and the cutoff, of 528 eV, are the defaults of the DFT code."]}, "run_times": {"this_property": ["r²SCAN single point (13 atoms, 5×5×5 k-mesh, spin-polarised): 42 s on 4 vCPUs (Intel Xeon).", "NumPy and SciPy, dipolar sum over the spin density: 17 s on 4 vCPUs (Intel Xeon).", "r²SCAN single point with force-theorem magnetic anisotropy, continued from the converged state, 2 runs (13 atoms, 5×5×5 k-mesh, spin-polarised): 5.5 min (10×10×10 k-mesh for the non-self-consistent bands) and 12 min (15×15×15 k-mesh for the non-self-consistent bands) on 4 vCPUs (Intel Xeon).", "Together these used 73 vCPU-minutes."]}}